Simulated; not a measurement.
{"material": "amorphous SiO₂/largely crystalline HfO₂ with an oxide layer of 75% V and 25% Mg", "family": "dipole layers between amorphous silica and largely crystalline hafnia", "design": {"dopant": "Mg", "codopant": "V", "share": 75}, "added_cations_1e14_per_cm2": {"Mg": 1.81, "V": 5.44}, "method": "Learned potentials made this structure. NEP89 quenched the two films, and PET-MAD relaxed them, and then, with every mass set to 25 u, melted the middle of the stack at 5000 K, held it at 3200 K for 4.5 ps, cooled it to 1400 K in 9 ps and then to 100 K, and relaxed it. r²SCAN at 500 eV (PAW, Γ point, dipole correction) then relaxed it for up to 12 steps, towards 0.12 eV/Å. Atoms tagged 0 stayed where the potentials put them, and those tagged 2 moved as one body. The undoped stacks' and crystalline oxides' values were calculated beforehand in the DFT code, with the same PAW files. A threshold shift is the vacuum step of a blank, which is the same stack with a layer of HfO₂, less this stack's.", "check_against_measurements": "This method missed its check: for six elements, differences between mean shifts were 0.32 V off, where 0.25 was allowed and predicting no change gives 0.44. That supports a large change's direction, and not its size. The other quantities are unchecked. No measured shift was compared for V.", "limits": "There is no silicon channel, gate metal or fixed charge, and the layer was put at the interface by hand. The potentials have no explicit long-range electrostatics. PET-MAD's energies favour large dipoles more than r²SCAN's do, so it probably exaggerates differences between layers. The slab's free faces can set its gap. The melt's height is fixed by an assumed volume for each oxide, which the added thickness mostly repeats.", "note": "This is one small glass. Its step scatters from glass to glass by 0.6 to 1.2 V, depending on the layer, so only the mean of many is a prediction. A state's shares are as the DFT code divides it among the atoms, and another division would give other shares.", "zero_of_the_shifts": "The blank only adds HfO₂ to HfO₂, which should shift nothing, yet its vacuum step lies 0.26 ± 0.05 V from that of the stack with no layer, for an unknown cause. So the zero of these shifts is unsure by about that much, and those from the blank were mostly more negative than the measured ones. This layer's mean shift is negative from the blank and positive from the stack with no layer, so the calculation doesn't show which way it moves a threshold.", "threshold_shift_of_all_cells_V": {"mean": -0.154, "standard_error": 0.07, "cells": 122, "mean_from_the_stack_with_no_layer": 0.121}, "r2SCAN": {"vacuum_step_hafnia_less_silica_eV": -1.237, "slab_gap_eV": 1.548, "highest_filled_state_shares": {"Si": 0.0, "O": 0.92, "Hf": 0.06, "Mg": 0.0, "V": 0.01}, "lowest_empty_state_shares": {"Si": 0.01, "O": 0.23, "Hf": 0.01, "Mg": 0.0, "V": 0.75}, "threshold_shift_V": -0.136, "largest_force_left_eV_per_angstrom": 0.109, "dopants": {"Mg": {"effective_coordination_number": 4.12, "oxygen_bond_angstrom": 2.049, "share_of_its_oxygens_on_Si": 0.33, "share_of_its_oxygens_on_Hf": 0.78}, "V": {"effective_coordination_number": 3.84, "oxygen_bond_angstrom": 1.735, "share_of_its_oxygens_on_Si": 0.21, "share_of_its_oxygens_on_Hf": 0.67}}, "Si_O_Si_bridges": 43, "oxygens_on_one_Si": 10, "O_O_bonds": 0}, "structure_from_the_learned_potentials": {"cell_angstrom": [10.5, 10.5, 29.0], "elements": "Si Si Si O Si O Si O O O O Si Si Si Si O O Si O Si Si O O Si O Si O O Si O O Si O Si O Si Si O Si Si Si O O O O O O O O Si O O O O Si O O O O O O O O O O O O O O O O O O Hf Hf O O O O O O O O O Hf O O O O O O O O Hf O O O Hf O Hf O O Hf O Hf Hf Hf O O O Hf O O Hf Hf O O Hf O O Hf Hf O O O Hf Hf O O Hf Hf O Hf O O O O Hf Hf O O Hf O O Mg Mg O O V O O O O O V O O O V O V O V O V O O O O", "tags": "1011110001110111010111011010011010000100011100000101010010010000010101112111121121112221222121112212112211222222221122221121211112112121121212211111111111111111111111111", "positions_angstrom": [[3.277, 5.123, 10.683], [4.583, 10.281, 5.934], [3.082, 5.421, 13.805], [9.827, 10.354, 11.779], [9.256, 8.959, 11.278], [8.229, 3.938, 9.925], [7.96, 3.932, 8.319], [3.571, 0.845, 5.176], [2.392, 4.998, 7.438], [0.887, 1.825, 11.178], [5.959, 7.013, 9.463], [7.218, 7.346, 10.406], [2.43, 1.911, 5.693], [2.349, 2.257, 10.671], [4.962, 2.896, 10.339], [2.698, 1.051, 9.597], [4.439, 0.126, 7.536], [7.684, 7.466, 13.194], [9.932, 1.533, 7.192], [7.737, 3.227, 11.297], [9.883, 1.26, 11.008], [3.198, 5.708, 12.204], [4.771, 2.489, 8.714], [7.522, 3.962, 16.791], [2.231, 3.876, 10.352], [3.667, 1.329, 8.338], [3.046, 6.315, 9.61], [2.744, 3.464, 5.264], [8.448, 7.494, 6.49], [0.486, 9.4, 17.608], [2.452, 3.88, 13.914], [3.612, 7.319, 6.221], [9.976, 5.111, 15.493], [7.721, 10.218, 5.752], [0.664, 5.128, 5.572], [2.115, 6.365, 8.269], [6.062, 6.389, 7.959], [6.392, 2.437, 10.886], [2.249, 4.91, 5.813], [8.604, 1.15, 8.046], [9.87, 1.815, 5.588], [3.844, 2.253, 11.372], [10.338, 8.328, 10.249], [8.532, 6.52, 9.861], [9.361, 3.34, 5.251], [0.924, 1.578, 5.123], [7.606, 2.42, 7.861], [9.434, 7.773, 7.768], [8.337, 8.736, 5.45], [9.867, 7.19, 9.19], [4.711, 6.505, 7.099], [4.777, 4.508, 10.444], [7.852, 10.403, 7.365], [7.789, 8.889, 10.515], [9.651, 4.77, 5.994], [9.295, 4.494, 7.567], [0.622, 6.258, 8.881], [6.132, 10.405, 5.407], [3.072, 6.178, 5.164], [7.469, 4.134, 12.638], [4.128, 8.732, 5.634], [7.008, 7.414, 7.184], [8.808, 6.131, 5.66], [6.715, 4.896, 7.949], [2.352, 7.602, 7.23], [6.176, 3.36, 17.418], [8.712, 0.802, 5.009], [4.793, 7.998, 16.513], [2.51, 1.845, 7.32], [9.214, 0.985, 9.539], [6.806, 6.948, 11.93], [8.903, 2.249, 11.793], [8.625, 1.685, 23.918], [0.868, 7.76, 18.988], [8.23, 0.078, 19.857], [2.761, 0.397, 17.989], [1.914, 3.947, 16.527], [8.595, 3.436, 21.963], [9.963, 4.458, 13.098], [1.832, 6.238, 19.791], [0.94, 8.671, 23.991], [4.453, 8.599, 20.369], [4.673, 1.674, 20.318], [9.564, 5.174, 20.359], [4.749, 5.173, 22.448], [8.628, 8.677, 23.927], [8.592, 10.424, 21.971], [1.996, 1.493, 20.158], [5.869, 3.427, 22.151], [3.379, 1.678, 23.93], [8.598, 6.935, 21.962], [8.807, 3.386, 17.703], [0.625, 6.93, 22.162], [5.567, 3.281, 19.333], [9.085, 0.572, 18.138], [9.265, 6.995, 18.55], [3.38, 8.668, 23.918], [7.339, 6.926, 23.544], [0.758, 1.878, 17.595], [10.005, 5.181, 22.449], [6.827, 8.364, 14.237], [7.263, 8.83, 19.582], [7.333, 3.431, 23.544], [3.346, 6.907, 21.97], [3.747, 6.685, 19.559], [0.672, 0.42, 19.184], [10.005, 8.676, 22.461], [3.339, 10.43, 21.973], [3.34, 3.418, 21.964], [3.378, 5.164, 23.924], [10.005, 1.679, 22.456], [0.938, 1.679, 23.986], [0.935, 5.179, 23.982], [7.336, 10.428, 23.552], [3.598, 10.394, 19.847], [7.157, 4.668, 19.729], [0.617, 3.429, 22.165], [2.09, 10.425, 23.561], [6.189, 8.674, 23.975], [0.618, 10.426, 22.178], [8.768, 3.378, 19.811], [2.933, 6.772, 16.468], [6.184, 5.178, 23.973], [7.974, 6.207, 14.199], [8.625, 5.185, 23.915], [7.941, 6.555, 19.925], [9.442, 1.654, 16.382], [3.26, 1.57, 15.936], [5.998, 6.878, 18.87], [2.088, 6.921, 23.555], [9.352, 6.694, 16.513], [2.327, 8.889, 15.59], [4.748, 1.678, 22.454], [9.866, 9.223, 20.131], [6.186, 1.684, 23.977], [9.807, 1.636, 20.34], [5.186, 9.966, 18.193], [4.756, 8.672, 22.451], [3.894, 9.885, 16.544], [5.864, 10.428, 22.167], [7.479, 5.576, 16.651], [2.089, 3.425, 23.552], [5.871, 6.923, 22.153], [4.515, 4.854, 20.285], [2.664, 3.301, 20.179], [6.034, 6.797, 15.522], [3.787, 5.677, 17.786], [0.211, 0.254, 15.417], [0.598, 9.234, 15.915], [6.868, 0.385, 13.118], [2.85, 8.044, 18.138], [9.808, 8.242, 15.339], [0.844, 6.844, 17.079], [8.045, 3.306, 15.338], [2.527, 2.23, 17.236], [1.844, 6.069, 14.688], [8.006, 0.523, 15.557], [0.18, 2.722, 15.036], [1.082, 4.14, 15.078], [3.564, 2.998, 18.384], [8.633, 4.514, 13.952], [5.24, 10.485, 15.213], [6.812, 10.241, 14.557], [7.23, 1.992, 19.797], [6.201, 8.43, 18.133], [7.356, 8.224, 16.961], [1.812, 9.38, 19.928], [9.06, 8.082, 12.635], [4.323, 5.947, 14.735]]}, "structure_after_r2SCAN": {"cell_angstrom": [10.5, 10.5, 29.0], "elements": "Si Si Si O Si O Si O O O O Si Si Si Si O O Si O Si Si O O Si O Si O O Si O O Si O Si O Si Si O Si Si Si O O O O O O O O Si O O O O Si O O O O O O O O O O O O O O O O O O Hf Hf O O O O O O O O O Hf O O O O O O O O Hf O O O Hf O Hf O O Hf O Hf Hf Hf O O O Hf O O Hf Hf O O Hf O O Hf Hf O O O Hf Hf O O Hf Hf O Hf O O O O Hf Hf O O Hf O O Mg Mg O O V O O O O O V O O O V O V O V O V O O O O", "tags": "1011110001110111010111011010011010000100011100000101010010010000010101112111121121112221222121112212112211222222221122221121211112112121121212211111111111111111111111111", "positions_angstrom": [[3.244, 5.067, 10.63], [4.583, 10.281, 5.934], [2.969, 5.21, 13.718], [9.768, 10.309, 11.796], [9.234, 8.899, 11.296], [8.216, 3.914, 9.928], [7.96, 3.932, 8.319], [3.571, 0.845, 5.176], [2.392, 4.998, 7.438], [0.874, 1.761, 11.16], [5.956, 6.989, 9.464], [7.23, 7.265, 10.401], [2.43, 1.911, 5.693], [2.33, 2.213, 10.645], [4.948, 2.874, 10.339], [2.702, 1.007, 9.585], [4.439, 0.126, 7.536], [7.725, 7.277, 13.168], [9.932, 1.533, 7.192], [7.716, 3.18, 11.281], [9.862, 1.205, 11.011], [3.086, 5.604, 12.152], [4.771, 2.489, 8.714], [7.389, 3.673, 16.641], [2.214, 3.817, 10.268], [3.667, 1.329, 8.338], [3.048, 6.301, 9.6], [2.744, 3.464, 5.264], [8.448, 7.494, 6.49], [0.331, 9.19, 17.46], [2.381, 3.659, 13.794], [3.612, 7.319, 6.221], [9.883, 4.824, 15.434], [7.721, 10.218, 5.752], [0.664, 5.128, 5.572], [2.115, 6.365, 8.269], [6.062, 6.389, 7.959], [6.374, 2.393, 10.875], [2.249, 4.91, 5.813], [8.604, 1.15, 8.046], [9.87, 1.815, 5.588], [3.816, 2.237, 11.358], [10.32, 8.316, 10.244], [8.543, 6.475, 9.815], [9.361, 3.34, 5.251], [0.924, 1.578, 5.123], [7.606, 2.42, 7.861], [9.434, 7.773, 7.768], [8.337, 8.736, 5.45], [9.872, 7.179, 9.18], [4.711, 6.505, 7.099], [4.76, 4.484, 10.439], [7.852, 10.403, 7.365], [7.764, 8.812, 10.55], [9.651, 4.77, 5.994], [9.295, 4.494, 7.567], [0.627, 6.251, 8.877], [6.132, 10.405, 5.407], [3.072, 6.178, 5.164], [7.453, 4.07, 12.63], [4.128, 8.732, 5.634], [7.008, 7.414, 7.184], [8.808, 6.131, 5.66], [6.715, 4.896, 7.949], [2.352, 7.602, 7.23], [6.044, 3.044, 17.244], [8.712, 0.802, 5.009], [4.652, 7.765, 16.382], [2.51, 1.845, 7.32], [9.202, 0.949, 9.537], [6.872, 6.752, 11.894], [8.88, 2.202, 11.786], [8.383, 1.421, 23.764], [0.668, 7.528, 18.833], [8.007, -0.2, 19.685], [2.652, 0.138, 17.81], [1.738, 3.63, 16.396], [8.353, 3.172, 21.809], [10.004, 4.326, 12.997], [1.613, 6.019, 19.636], [0.698, 8.407, 23.837], [4.26, 8.341, 20.214], [4.434, 1.43, 20.156], [9.345, 4.918, 20.202], [4.507, 4.91, 22.293], [8.386, 8.414, 23.773], [8.35, 10.161, 21.817], [1.787, 1.281, 19.941], [5.627, 3.163, 21.997], [3.137, 1.414, 23.775], [8.356, 6.672, 21.808], [8.655, 3.105, 17.58], [0.383, 6.666, 22.008], [5.405, 3.004, 19.151], [8.87, 0.308, 17.971], [9.084, 6.74, 18.39], [3.139, 8.405, 23.764], [7.097, 6.663, 23.39], [0.594, 1.574, 17.405], [9.763, 4.918, 22.295], [6.764, 8.125, 14.158], [7.087, 8.504, 19.434], [7.092, 3.167, 23.39], [3.104, 6.643, 21.815], [3.536, 6.428, 19.415], [0.447, 0.189, 19.045], [9.763, 8.413, 22.306], [3.098, 10.166, 21.819], [3.098, 3.154, 21.81], [3.137, 4.901, 23.77], [9.764, 1.415, 22.302], [0.696, 1.416, 23.832], [0.694, 4.916, 23.827], [7.094, 10.165, 23.398], [3.396, 10.12, 19.69], [6.952, 4.41, 19.546], [0.375, 3.165, 22.011], [1.848, 10.161, 23.407], [5.948, 8.411, 23.821], [0.376, 10.163, 22.024], [8.562, 3.122, 19.676], [2.775, 6.565, 16.333], [5.942, 4.914, 23.819], [8.076, 6.039, 14.174], [8.384, 4.922, 23.76], [7.746, 6.301, 19.756], [9.294, 1.396, 16.222], [3.101, 1.301, 15.743], [5.787, 6.604, 18.677], [1.846, 6.657, 23.4], [9.193, 6.455, 16.358], [2.211, 8.659, 15.457], [4.506, 1.415, 22.299], [9.643, 8.959, 19.969], [5.944, 1.42, 23.822], [9.576, 1.36, 20.188], [5.076, 9.723, 18.034], [4.515, 8.409, 22.297], [3.791, 9.67, 16.367], [5.622, 10.164, 22.013], [7.331, 5.284, 16.502], [1.847, 3.161, 23.398], [5.629, 6.66, 21.999], [4.281, 4.564, 20.116], [2.591, 3.031, 19.982], [5.897, 6.535, 15.424], [3.569, 5.425, 17.642], [0.097, 0.012, 15.252], [0.476, 9.0, 15.772], [6.788, 0.086, 12.908], [2.698, 7.811, 18.023], [9.665, 8.027, 15.226], [0.683, 6.64, 16.925], [7.96, 3.028, 15.207], [2.38, 1.913, 17.076], [1.708, 5.822, 14.583], [7.898, 0.242, 15.356], [0.034, 2.476, 14.82], [0.975, 3.863, 14.932], [3.443, 2.718, 18.165], [8.7, 4.314, 13.903], [5.119, 10.249, 15.02], [6.692, 9.993, 14.372], [7.022, 1.724, 19.638], [6.026, 8.151, 17.952], [7.213, 7.94, 16.808], [1.595, 9.16, 19.774], [9.069, 7.972, 12.619], [4.2, 5.718, 14.656]]}, "run_times": ["melt and quench of 2 cells with the learned potential PET-MAD, 64 runs (169 atoms): 4,422 to 5,879 s each on 4 vCPUs (AMD EPYC).", "r²SCAN relaxation, 128 runs (169 atoms): 109 to 1,428 s each on 16 vCPUs (AMD EPYC, Intel Xeon).", "HSE06 single point, 4 runs (169 atoms): 686 to 1,022 s each on 16 vCPUs (AMD EPYC)."]}